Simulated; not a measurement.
{"formula": "NaMnBO3", "space_group": "C2/c", "property": "magnetic ordering temperature, exchange couplings and magnons", "method": {"name": "r²SCAN+U (U = 1.7 eV on Mn) fit to collinear orders' energies, with a classical Monte Carlo", "program": "The DFT code and UppASD 6.0.2", "known_error": "On oxides and fluorides with a U it was mostly too low, and came within a quarter of the measured ordering temperature for 7 of 9 in our first test but only 1 of 11 in a second, where it gave 0.1 to 2 times the measured one, and it was far too high for a ferromagnetic iodide."}, "notes": ["The couplings are from the energies of collinear orders, with the relaxed crystal held. 16 runs were made, in cells of up to 24 atoms. The k-meshes have 36 to 80 points.", "The magnons are from linear spin-wave theory without anisotropy.", "The Curie–Weiss temperature is much rougher than an ordering temperature, and can have the wrong sign where couplings compete.", "A coupling's neighbours are the number of such pairs that an atom of its first site has, on average.", "With the same couplings, quantum spins S would have mean-field and Curie–Weiss temperatures (S + 1)/S times as large as these classical ones.", "With a U the couplings and magnons may still be too strong. Classical spins order too low, which can hide that in the temperature.", "The remaining notes are on the crystal's structure and ground state.", "In our tests on oxides of divalent Mn or Ni, the gap in r²SCAN with a U was mostly too narrow, by up to 1.8 eV.", "r²SCAN+U can choose the wrong magnetic order, or give one to a crystal that really has none."], "structure": {"cell": {"a": 5.081, "b": 8.997, "c": 5.775, "beta": 101.53}, "sites": [["Na", "4e", 0, 0.3351, 0.25], ["Mn", "4a", 0, 0, 0], ["B", "4e", 0, 0.6694, 0.25], ["O", "4e", 0, 0.8228, 0.25], ["O", "8f", 0.214, 0.406, 0.6933]], "relaxed_in": "r²SCAN+U (U = 1.7 eV on Mn)", "starting_structure": "a calculated one from the Materials Project"}, "values": {"neel_temperature_K": 50, "mean_field_temperature_K": 130, "curie_weiss_temperature_K": -150, "model_keeps_the_order": true, "magnon_bandwidth_meV": 14, "fastest_magnon_speed_km_per_s": 5.7, "slowest_magnon_speed_km_per_s": 1.0, "mean_spins_with_what_they_induce_μB": {"Mn": 5.0}, "chief_couplings": [{"pair": "Mn–Mn", "distance_Å": 2.89, "neighbours": 2, "spins": "opposed", "J_meV": -15.2}, {"pair": "Mn–Mn", "distance_Å": 5.08, "neighbours": 2, "spins": "parallel", "J_meV": -0.7}, {"pair": "Mn–Mn", "distance_Å": 5.17, "neighbours": 2, "spins": "opposed", "J_meV": -1.8}, {"pair": "Mn–Mn", "distance_Å": 5.17, "neighbours": 2, "spins": "opposed", "J_meV": -0.6}, {"pair": "Mn–Mn", "distance_Å": 5.32, "neighbours": 2, "spins": "opposed", "J_meV": -0.37}, {"pair": "Mn–Mn", "distance_Å": 5.67, "neighbours": 4, "spins": "parallel", "J_meV": -0.18}, {"pair": "Mn–Mn", "distance_Å": 5.77, "neighbours": 2, "spins": "parallel", "J_meV": -0.17}]}, "ground_state": {"method": "r²SCAN+U", "program": "dft", "energy_above_hull_meV_per_atom": 16, "magnetic_order": "antiferromagnetic"}, "notes_on_the_results": {"notes": ["They are fitted to E = −Σ J e·e over pairs of unit vectors, so a positive J favours parallel spins. There are 7 couplings, out to 5.8 Å, which take in those of longer bonds. The fit misses the energies by 0.04 meV per spin, where those energies span 36 meV per spin.", "All of one atom's couplings add up to: Mn +33.6 meV. In such a sum each counts as positive where it favours this order. In the model, parallel spins lie 36 meV per spin above this order, with the structure held.", "In the model this order is stable against every small turn, so no spiral, canting or other order lies lower."]}, "run_times": {"this_property": ["r²SCAN+U single point, 9 runs (spin-polarised): from 18 s (12 atoms, 80 k-points) to 39 s (24 atoms, 40 k-points) on 4 vCPUs (Intel Xeon), summing to 4.2 min.", "r²SCAN+U single point, 7 runs (24 atoms, spin-polarised): from 8 s (36 k-points) to 18 s (45 k-points) on 16 vCPUs (Intel Xeon), summing to 85 s.", "UppASD, classical Heisenberg Monte Carlo temperature scan with the model's ground state and spin waves (4 spins and 32 couplings per cell, supercells of some thousands of spins): 16 s on 16 vCPUs (AMD EPYC).", "Together these used 44 vCPU-minutes."]}}